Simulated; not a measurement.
{"formula": "Mg2Pt2Al", "space_group": "C2/c", "property": "relaxed structure and formation energy", "method": {"name": "r²SCAN", "program": "our DFT code", "known_error": "On alloys and other crystals with few anions or none in our tests, it missed measured formation enthalpies by 0.05 eV per atom and volumes by 1.5% on average. Its competing phases and elements may have used any of our builds. Put on one zero, their energies agreed within 0.13 meV per atom in nine of ten, but about one magnetic run in fifty ended in another state."}, "notes": ["A learned potential took the relaxation's first steps, and DFT finished it. No distortion of lower symmetry was looked for, except any that an order of spins or orbitals brings, so the crystal may be unstable against one.", "The values with spin–orbit coupling rest on a further run, with no atom moved. All the others leave it out. In our tests on six compounds, our DFT code and VASP differed by 0.01 eV per atom on average in the coupling's effect on the formation energy.", "The hull is built from a list of measured and predicted phases of these elements, in the same method. Most of those were relaxed by a learned potential and then loosely by DFT, which in a few left the potential's cell as it was.", "In our tests the cohesive energies of 22 transition metals missed by 0.4 eV per atom on average, and a compound carries its elements' errors in proportion.", "The states at the Fermi level are averaged over about 0.1 eV.", "The formation energy is relative to hcp Mg, fcc Pt and fcc Al.", "Our list of phases has no other structure of this formula, so none was compared."], "structure": {"cell": {"a": 9.633, "b": 5.135, "c": 7.357, "beta": 104.35}, "sites": [["Mg", "8f", 0.1543, 0.144, 0.1525], ["Pt", "8f", 0.1292, 0.358, 0.5053], ["Al", "4e", 0, 0.6433, 0.25]], "relaxed_in": "r²SCAN", "before_relaxation": {"source": "a calculated one from the Alexandria database", "space_group": "C2/c", "cell": {"a": 9.703, "b": 5.165, "c": 7.393, "beta": 104.55}, "sites": [["Mg", "8f", 0.1548, 0.1434, 0.1531], ["Pt", "8f", 0.1287, 0.3586, 0.5046], ["Al", "4e", 0, 0.6504, 0.25]]}}, "values": {"formation_energy_eV_per_atom": -0.879, "energy_above_hull_meV_per_atom": 50, "cohesive_energy_eV_per_atom": 4.55, "band_gap_eV": 0.0, "states_at_fermi_level_per_eV_per_atom": 0.23, "unenhanced_sommerfeld_coefficient_mJ_per_K2_per_mol_of_atoms": 0.54, "density_g_per_cm3": 8.78, "volume_Å3_per_atom": 17.63, "magnetic_order": "none", "formation_energy_with_spin_orbit_eV_per_atom": -0.857, "band_gap_with_spin_orbit_eV": 0.0, "states_at_fermi_level_with_spin_orbit_per_eV_per_atom": 0.22, "dimensions_of_bonding": 3, "is_polar": false, "nearest_neighbours_Å": {"Pt–Al": 2.43, "Mg–Pt": 2.76}, "neighbours": {"Mg": "6 Pt at 2.76 to 3.01 Å, 4 Al at 3.13 to 3.23 Å and 3 Mg (2 at 3.28 and 1 at 3.42 Å)", "Pt": "2 Al at 2.43 and 2.46 Å, 2 Pt at 2.60 and 2.87 Å and 6 Mg at 2.76 to 3.01 Å", "Al": "4 Pt (2 at 2.43 and 2 at 2.46 Å) and 8 Mg at 3.13 to 3.23 Å [distorted icosahedron]"}, "shortest_distances_of_other_pairs_Å": {"Al–Al": 3.96}, "lowest_mixture_of_other_formulas": [{"formula": "Mg3Pt2Al", "space_group": "Fd-3m", "share_of_atoms": 0.429, "formation_energy_eV_per_atom": -0.853}, {"formula": "Mg2Pt3Al2", "space_group": "R-3m", "share_of_atoms": 0.4, "formation_energy_eV_per_atom": -0.999, "structure_is_from": "Alexandria"}, {"formula": "Mg5Pt6Al", "space_group": "Immm", "share_of_atoms": 0.171, "formation_energy_eV_per_atom": -0.958, "structure_is_from": "Alexandria"}], "energy_above_that_mixture_meV_per_atom": 50}, "notes_on_the_results": {"notes": ["The relaxed crystal is itself among the listed phases, one built by analogy with a form of Ca₂Pt₂Al.", "No lower state came from starting with parallel spins.", "Its electrons could fill whole bands, but these overlap the next by at least 0.76 eV."]}, "run_times": {"relaxation_and_ground_state": ["The learned potential PET-MAD, first guess at the structure, which DFT may not use (10 atoms): 17 s on 4 vCPUs (Intel Xeon).", "Our DFT code, r²SCAN single point, 2 runs (10 atoms): 17 s (200 k-points, light settings) and 28 s (60 k-points, spin-polarised) on 4 vCPUs (Intel Xeon).", "Our DFT code, r²SCAN single point, 3 runs (10 atoms): from 6 s (200 k-points, spin-polarised, light settings) to 8 s (576 k-points) on 16 vCPUs (AMD EPYC), summing to 20 s.", "Our DFT code, r²SCAN relaxation (10 atoms, 200 k-points, 6 steps): 9 s on 16 vCPUs (AMD EPYC).", "Our DFT code, r²SCAN single point with band energies (10 atoms, 240 k-points, bands at 369 k-points): 12 s on 16 vCPUs (Intel Xeon).", "Our DFT code, r²SCAN single point with density of states (10 atoms, 108 k-points, 864-point k-mesh for the density of states): 7 s on 16 vCPUs (AMD EPYC).", "Our DFT code, r²SCAN+SOC single point with density of states (10 atoms, 108 k-points, 864-point k-mesh for the density of states): 17 s on 16 vCPUs (AMD EPYC).", "Together these used 21 vCPU-minutes."]}}